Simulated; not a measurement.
{"formula": "PrAlO3", "space_group": "R-3c", "property": "relaxed structure and ground state", "method": {"name": "LAK", "program": "VASP 6.6.1", "in_general": "The crystal is relaxed with density functional theory in VASP, a plane-wave PAW code, using LAK, a meta-GGA functional, with spin. DFT starts from a learned potential's guess (PET-MAD or PET-OMat) where that lies near the starting structure, and from the starting structure too where the guess goes far. A few collinear magnetic orders are tried wherever a moment survives, and the relaxation keeps the starting symmetry unless such an order lowers it. All this is at 0 K, for perfectly ordered crystals, without zero-point energy, spin–orbit coupling, a Hubbard U or long-range dispersion forces. VASP gives the energies, forces and stresses, and our own optimiser moves the atoms and the cell, with the stress corrected for the finite cutoff.", "caveats": ["Holding 4f in the core can leave false steps in formation energy against La and Lu, which keep it in the valence. We haven't measured them in LAK. A frozen 4f shell overstates the lanthanides' contraction. In our r²SCAN tests against measured cells, insulators' volumes were typically 2% too large with Pr or Nd and 1 to 2% too small with Dy to Tm, against 0.5% too large with Y, La or Lu.", "Our PAW files hold the 4f electrons of Pr in the core, as those of a trivalent ion, so its 4f moments and levels are left out unless a method treats that shell by name."]}, "notes": ["Pr is calculated as trivalent, with its 4f electrons held in the core, so their moment and levels are left out.", "Holding 4f in the core can leave false steps in formation energy against La and Lu, which keep it in the valence. We haven't measured them in LAK. A frozen 4f shell overstates the lanthanides' contraction. In our r²SCAN tests against measured cells, insulators' volumes were typically 2% too large with Pr or Nd and 1 to 2% too small with Dy to Tm, against 0.5% too large with Y, La or Lu."], "structure": {"cell": {"a": 5.383, "c": 13.093}, "sites": [["Pr", "6a", 0, 0, 0.25], ["Al", "6b", 0, 0, 0], ["O", "18e", 0.4582, 0, 0.25]], "relaxed_in": "LAK", "starting_structure": "a calculated one from the Materials Project", "before_relaxation": {"space_group": "R-3c", "cell": {"a": 5.348, "c": 12.972}, "sites": [["Pr", "6a", 0, 0, 0.25], ["Al", "6b", 0, 0, 0], ["O", "18e", 0.4575, 0, 0.25]]}}, "values": {"volume_Å3_per_atom": 10.95, "density_g_per_cm3": 6.55, "formation_energy_eV_per_atom": -3.527, "band_gap_eV": 4.6, "least_direct_gap_eV": 4.69, "magnetic_order_without_4f_moments": "none"}, "notes_on_the_results": {"notes": ["Relaxed PrAlO₃: space group R-3c, 10 atoms in the primitive cell, 10.95 Å³ per atom, 6.55 g/cm³", "Neighbours: Pr has 12 O (3 at 2.47, 6 at 2.69 and 3 at 2.92 Å) [PrO₁₂ cuboctahedron]. Al has 6 O at 1.91 Å [AlO₆ octahedron]. O has 2 Al at 1.91 Å (166° apart) and 4 Pr (1 at 2.47, 2 at 2.69 and 1 at 2.92 Å). The shortest Pr–Al distance is 3.27 Å, Pr–Pr 3.80 Å and Al–Al 3.80 Å.", "Formation energy: −3.527 eV per atom, from double hcp Pr (space group P6_3/mmc, with weak antiferromagnetic 5d moments in LAK), fcc Al (space group Fm-3m) and O₂ molecules.", "Magnetism: no moments survive from a start with parallel spins. Pr's 4f moment is left out, since its 4f electrons are held in the core.", "Band gap (LAK): 4.60 eV, indirect, from the zone-boundary point k = (0, 0.5, 1) to Γ. The least direct gap is 4.69 eV, at Γ. Here k is in the reciprocal axes of the conventional cell."]}, "run_times": {"this_calculation": ["VASP, LAK single point, 2 runs (10 atoms): 83 s (50 k-points, spin-polarised, light settings) and 2.4 min (6×6×6 k-mesh) on 4 vCPUs (AMD EPYC).", "The learned potential PET-OMat, finite-difference Hessian to precondition DFT's relaxation, 2 runs (10 atoms): 13 to 14 s each on 4 vCPUs (AMD EPYC).", "VASP, LAK relaxation (10 atoms, 50 k-points, 3 steps): 4.9 min on 4 vCPUs (AMD EPYC).", "VASP, LAK relaxation (10 atoms, 6×6×6 k-mesh, 3 steps): 1.9 min on 16 vCPUs (Intel Xeon).", "VASP, LAK single point with band energies (10 atoms, 108 k-points, bands at 73 k-points): 3.9 min on 4 vCPUs (Intel Xeon).", "Together these used 83 vCPU-minutes."]}}